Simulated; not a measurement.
{"material": "amorphous Si₈₁La₁₉ oxide", "family": "silicate glasses and oxynitrides", "design": {"base": "Si", "second": "La", "second_percent": 19, "third": null, "third_percent": 0, "fourth": null, "fourth_percent": 0, "nitrogen": 0}, "nominal_atomic_percent": {"La": 6.54, "O": 65.58, "Si": 27.88}, "method": "One cell of this glass, which learned potentials quenched from the melt and DFT then relaxed. One cell's values scatter about the glass's. Springs kept the hot anions from pairing. So fast a quench leaves more disorder than a real glass has, and the composition may really crystallise or unmix. VASP then calculated the cells in r²SCAN+rVV10 at one k-point, without spin. A learned potential proposes how the ions follow a strain or a field, and directions in which it slides are pinned. That can leave one cell's modulus a fifth too high. The moduli are Voigt's averages, an upper bound. Neighbours are counted within 1.32 times the cation's usual distance to its three nearest anions, and their means are over the cations. The mean bond length averages each kind of bond's median. The formation energy is from the elements' crystals and molecules, with no correction. The electrons' responses are plain r²SCAN's. The spectrum is of independent electrons on a finer mesh, with the empty bands raised by HSE06's shift. Tauc's line is fitted where α is 30,000 to 200,000 per cm, and no gap is given where it ends well below the cells' lowest transitions. The index is at 633 nm, from ε∞ in a finite field, with that spectrum's dispersion.", "check_against_measurements": {"summary": "Against measurements on dense films and bulk glasses of oxides and oxynitrides, this method's mean error, and its root-mean-square error in a change, were: density 1% low and 5% (45 cases); Young's modulus 18% low and 21% (29 cases); index 1% high and 3% (34 cases); dielectric constant κ 3% low and 37% (76 cases); Tauc gap 13% low and 23% (31 cases, and 1 with no value). Over amorphous materials of all sorts, they were 1% high and 2% for 50 bond lengths, and 1% high and 13% for 53 coordination numbers. No formation energy or thermal conductivity was compared.", "properties": {"density": {"bar": "met", "least_change_taken_as_resolved": "12%"}, "Young's modulus": {"bar": "missed, with an error in a change of 21% (23% among films), against a bar of 11% and 64% for predicting no change", "least_change_taken_as_resolved": "26%"}, "refractive index": {"bar": "missed, with an error in a change of 4.1% among films, against a bar of 3.5% and 19% for predicting no change", "least_change_taken_as_resolved": "7%"}, "dielectric constant κ": {"bar": "missed, with an error in a change of 37% (45% among films), against a bar of 15% and 90% for predicting no change", "least_change_taken_as_resolved": "57%"}, "Tauc gap": {"bar": "missed, with an error in a change of 23%, against a bar of 9% and 39% for predicting no change", "least_change_taken_as_resolved": "26%"}, "mean bond length": {"bar": "missed, with an error in a change of 2.7% among films, against a bar of 2% and 22% for predicting no change", "least_change_taken_as_resolved": "4%"}, "mean coordination number": {"bar": "missed, with an error in a change of 13% (15% among films), against a bar of 10% and 69% for predicting no change", "least_change_taken_as_resolved": "17%"}}}, "atoms_in_the_cell": {"La": 6, "O": 63, "Si": 27}, "density_g_per_cm3": 3.245, "youngs_modulus_gpa": 67.088, "mean_coordination": 4.485, "mean_bond_length_angstrom": 1.857, "formation_energy_ev_per_atom": -3.128, "static_dielectric_constant": 6.831, "refractive_index": 1.614, "tauc_gap_ev": 6.583, "bulk_modulus_gpa": 37.82, "shear_modulus_gpa": 27.852, "electronic_dielectric_constant": 2.574, "hse06_gap_between_levels_at_gamma_ev": 6.0, "failures": [], "structure_from_the_learned_potential": {"cubic_cell_side_angstrom": 11.033, "positions_angstrom": {"La": [[8.3, 8.094, 3.666], [9.462, 4.667, 6.752], [2.709, 6.4, 6.574], [5.495, 10.072, 9.466], [3.924, 5.633, 3.117], [6.222, 10.956, 2.088]], "O": [[8.052, 8.681, 10.01], [2.188, 6.959, 4.282], [2.361, 8.594, 0.11], [8.019, 2.823, 9.939], [10.215, 9.668, 0.159], [4.556, 3.141, 9.873], [6.825, 4.999, 10.82], [9.963, 9.66, 3.25], [6.461, 3.267, 5.072], [4.735, 6.869, 7.508], [8.119, 9.611, 5.366], [6.889, 0.493, 10.746], [7.656, 10.124, 7.937], [9.304, 5.669, 4.548], [2.707, 3.816, 3.325], [2.924, 2.111, 0.686], [5.446, 0.948, 4.035], [1.207, 8.598, 7.215], [9.228, 3.677, 2.796], [7.844, 9.287, 1.529], [5.703, 9.916, 6.288], [2.157, 10.801, 1.69], [3.786, 8.715, 5.108], [7.264, 1.029, 6.094], [2.479, 4.584, 10.895], [0.356, 2.289, 7.12], [6.868, 3.2, 1.746], [2.359, 6.667, 9.244], [1.919, 0.096, 6.974], [0.605, 10.403, 9.103], [8.761, 1.57, 1.148], [6.203, 5.766, 2.356], [4.615, 4.207, 1.147], [2.669, 2.444, 8.349], [1.996, 4.305, 6.552], [4.486, 5.087, 5.301], [10.97, 6.356, 6.933], [8.653, 5.054, 8.748], [7.858, 1.596, 3.572], [0.859, 4.354, 8.862], [0.379, 6.174, 10.782], [4.807, 0.899, 8.449], [6.732, 5.239, 6.658], [0.236, 3.903, 4.288], [9.334, 4.705, 0.248], [1.441, 9.604, 4.253], [5.986, 9.163, 3.586], [10.771, 5.663, 2.272], [4.478, 10.179, 0.717], [3.02, 9.312, 8.741], [6.182, 7.475, 5.403], [0.975, 2.028, 2.496], [4.705, 7.932, 10.082], [9.408, 0.652, 9.786], [7.357, 7.51, 7.755], [0.567, 1.004, 0.1], [9.783, 8.491, 8.01], [3.233, 8.58, 2.534], [4.953, 3.324, 7.275], [9.319, 7.305, 0.901], [10.435, 8.445, 5.399], [1.755, 1.841, 4.966], [10.8, 0.126, 5.47]], "Si": [[10.734, 10.939, 10.33], [8.24, 2.556, 2.321], [8.867, 8.8, 0.41], [6.656, 1.694, 4.722], [5.574, 4.192, 6.066], [2.572, 8.501, 4.021], [3.619, 3.447, 0.105], [1.481, 2.928, 3.778], [1.694, 9.934, 8.027], [10.87, 9.797, 4.525], [5.402, 8.9, 5.049], [10.148, 4.789, 3.501], [1.516, 3.349, 7.705], [0.931, 1.068, 6.111], [1.501, 5.419, 9.931], [1.662, 1.246, 1.264], [8.216, 1.379, 10.628], [7.256, 10.466, 6.361], [8.194, 4.426, 10.134], [4.304, 2.389, 8.438], [6.226, 4.627, 1.25], [10.2, 5.952, 0.781], [3.083, 9.556, 1.224], [3.165, 8.019, 9.835], [10.786, 7.932, 6.878], [8.254, 8.665, 8.409], [6.185, 6.78, 6.904]]}}, "structure_relaxed_by_dft": {"cubic_cell_side_angstrom": 10.998, "positions_angstrom": {"La": [[8.235, 8.034, 3.633], [9.491, 4.612, 6.747], [2.696, 6.37, 6.551], [5.487, 10.003, 9.441], [3.932, 5.644, 3.096], [6.162, 10.927, 2.071]], "O": [[8.034, 8.658, 9.987], [2.161, 6.929, 4.256], [2.305, 8.56, 0.105], [7.974, 2.841, 9.877], [10.179, 9.673, 0.159], [4.573, 3.129, 9.844], [6.806, 5.032, 10.768], [9.916, 9.603, 3.212], [6.442, 3.266, 5.033], [4.709, 6.856, 7.513], [8.092, 9.581, 5.339], [6.871, 0.5, 10.708], [7.652, 10.103, 7.915], [9.271, 5.646, 4.573], [2.721, 3.813, 3.302], [2.944, 2.106, 0.7], [5.398, 0.952, 4.014], [1.223, 8.568, 7.177], [9.211, 3.655, 2.828], [7.792, 9.266, 1.527], [5.683, 9.884, 6.284], [2.109, 10.777, 1.685], [3.762, 8.67, 5.099], [7.237, 1.036, 6.066], [2.476, 4.562, 10.853], [0.355, 2.257, 7.098], [6.875, 3.217, 1.719], [2.332, 6.635, 9.201], [1.946, 0.088, 6.929], [0.616, 10.374, 9.06], [8.769, 1.593, 1.11], [6.223, 5.783, 2.356], [4.623, 4.219, 1.143], [2.658, 2.408, 8.374], [2.017, 4.255, 6.557], [4.472, 5.082, 5.285], [10.966, 6.323, 6.922], [8.664, 5.087, 8.723], [7.815, 1.573, 3.532], [0.829, 4.314, 8.843], [0.377, 6.154, 10.762], [4.795, 0.861, 8.43], [6.7, 5.205, 6.673], [0.253, 3.9, 4.308], [9.296, 4.688, 0.269], [1.421, 9.579, 4.241], [5.949, 9.13, 3.577], [10.733, 5.655, 2.291], [4.421, 10.159, 0.691], [3.029, 9.268, 8.721], [6.16, 7.439, 5.4], [0.956, 2.061, 2.472], [4.672, 7.865, 10.117], [9.382, 0.676, 9.71], [7.327, 7.498, 7.747], [0.577, 1.043, 0.061], [9.772, 8.451, 7.996], [3.213, 8.561, 2.522], [4.929, 3.275, 7.236], [9.293, 7.297, 0.92], [10.391, 8.403, 5.379], [1.764, 1.823, 4.932], [10.751, 0.12, 5.45]], "Si": [[10.705, 10.931, 10.274], [8.233, 2.548, 2.3], [8.84, 8.793, 0.423], [6.621, 1.69, 4.69], [5.553, 4.169, 6.047], [2.546, 8.473, 4.009], [3.63, 3.444, 0.107], [1.492, 2.931, 3.765], [1.713, 9.902, 7.992], [10.808, 9.757, 4.498], [5.378, 8.864, 5.046], [10.123, 4.776, 3.522], [1.516, 3.304, 7.704], [0.937, 1.048, 6.073], [1.481, 5.389, 9.896], [1.648, 1.268, 1.249], [8.194, 1.396, 10.567], [7.238, 10.438, 6.342], [8.172, 4.44, 10.091], [4.3, 2.356, 8.422], [6.232, 4.647, 1.238], [10.164, 5.939, 0.797], [3.03, 9.532, 1.21], [3.14, 7.973, 9.814], [10.767, 7.898, 6.855], [8.244, 8.642, 8.388], [6.161, 6.749, 6.907]]}}, "run_times": ["melt and quench on the learned potential PET-MAD-S 1.6 (with VASP's single points, to correct its pressure), 6 runs (96 to 104 atoms): 3,174 to 5,737 s each on 4 vCPUs (AMD EPYC, Intel Xeon).", "r²SCAN+rVV10 relaxation in VASP, 6 runs (96 to 104 atoms): 253 to 920 s each on 16 vCPUs (AMD EPYC).", "r²SCAN response to a field in VASP, 4 runs (96 to 104 atoms): 1,295 to 2,227 s each on 16 vCPUs (AMD EPYC).", "r²SCAN response to a field in VASP (again, by damped steps, as the Born charges had missed their sum rule), 2 runs (99 atoms): 2,414 to 3,061 s each on 16 vCPUs (AMD EPYC).", "r²SCAN+rVV10 force constants in VASP, 4 runs (96 to 104 atoms): 592 to 886 s each on 16 vCPUs (AMD EPYC).", "r²SCAN+rVV10 elastic constants in VASP, 6 runs (96 to 104 atoms): 725 to 1,534 s each on 16 vCPUs (AMD EPYC, Intel Xeon).", "HSE06 levels in VASP, 4 runs (96 to 104 atoms): 158 to 246 s each on 16 vCPUs (AMD EPYC, Intel Xeon).", "r²SCAN optical spectrum in VASP, 4 runs (96 to 104 atoms): 501 to 967 s each on 16 vCPUs (AMD EPYC)."]}